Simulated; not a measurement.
{"formula": "Sr2H3B5O11", "space_group": "C2", "property": "orbital make-up of the electronic states", "method": {"name": "r²SCAN, with Löwdin's projections of the states", "program": "our DFT code", "known_error": "In our tests on 61 crystals, our DFT code and VASP agreed within 0.05 eV on a centre and 1 point on a share nine times in ten, but another choice of orbitals often changes a share by 10 to 60% of itself, and typically moves a centre by 0.1 eV, or by 0.3 for an early metal's d and 0.7 for a metal's p."}, "notes": ["Our DFT code projects the states on free atoms' orbitals, made orthogonal by Löwdin's method, and our own script averages over energy, so counts and shares are approximate.", "A shell's centre is the mean energy of the middle 80% of its filled states, over all its element's atoms, and its marks are the means around their 10% and 90% points. Its count includes its share of the bonds, so a formally empty shell has one too.", "What a shell has below the lowest energy that is counted, as in the 2s bands of N, O and F, is left out, so its count can be short.", "Energies are from the valence-band top, and states are counted down to −12 eV. A shell may have gaps between its marks, so its centre is a mean and needn't be a level. Weight in a distant band can pull a mark far out, and the centre too.", "The shares of the highest filled and the lowest empty state are means over any states that are degenerate with them. Those within 0.3 eV can differ, since a flatter band nearby can outweigh that state.", "The empty d shell of Sr is projected on for the shares, and not for the counts.", "The d shell of Sr is wide enough to take in part of the neighbours' states, so its weight in the filled states can be too high.", "The remaining notes are on the crystal's structure and ground state.", "The gap in r²SCAN is typically 20 to 30% too narrow, by our tests."], "caution": "Some of these results are doubtful; see the notes after them.", "values": {"filled_shells": {"H 1s": {"electrons_per_atom": 0.3, "centre_eV": -5.41, "lower_mark_eV": -6.3, "upper_mark_eV": -3.1}, "B 2p": {"electrons_per_atom": 1.1, "centre_eV": -5.01, "lower_mark_eV": -7.3, "upper_mark_eV": -2.3}, "O 2p": {"electrons_per_atom": 5.0, "centre_eV": -2.66, "lower_mark_eV": -6.8, "upper_mark_eV": -0.4}}, "shares_within_0.3_eV_of_the_valence_band_top_percent": {"O 2p": 96, "Sr 4d": 2, "the rest": 2}, "shares_within_0.3_eV_of_the_conduction_band_bottom_percent": {"H 1s": 11, "Sr 4d": 8, "O 2p": 5, "B 2p": 2, "the rest": 74}, "shares_of_the_highest_filled_state_percent": {"O 2p": 97, "Sr 4d": 1, "the rest": 1}, "shares_of_the_lowest_empty_state_percent": {"H 1s": 11, "Sr 4d": 7, "O 2p": 3, "B 2p": 1, "the rest": 78}}, "structure": {"cell": {"a": 10.231, "b": 8.017, "c": 6.384, "beta": 127.71}, "sites": [["Sr", "4c", 0.2033, 0, 0.9139], ["H", "2a", 0, 0.7256, 0], ["H", "4c", -0.0151, 0.6922, 0.7147], ["B", "2b", 0, 0.3839, 0.5], ["B", "4c", 0.0736, 0.2167, 0.2546], ["B", "4c", 0.2327, 0.4688, 0.4922], ["O", "2a", 0, 0.1391, 0], ["O", "4c", 0.0527, 0.2915, 0.7358], ["O", "4c", 0.0679, 0.7246, 0.8969], ["O", "4c", 0.1435, 0.4935, 0.5838], ["O", "4c", 0.1455, 0.0754, 0.4518], ["O", "4c", 0.2012, 0.3399, 0.3257]], "relaxed_in": "r²SCAN", "starting_structure": "a measured one from the Crystallography Open Database"}, "ground_state": {"method": "r²SCAN", "program": "our DFT code", "energy_above_hull_meV_per_atom": 0, "magnetic_order": "none"}, "notes_on_the_results": {"notes": ["The rest of the states lies in shells that aren't named, such as most elements' outer s, or in no orbital, as between the atoms. At the conduction-band bottom it is so large that the named shells are a poor description. Most metals' empty p shells aren't projected on, so their neighbours' counts and shares take in part of that weight."]}, "run_times": {"this_property": ["Our DFT code, r²SCAN single point with density of states, 2 runs (21 atoms, 5×5×5 k-mesh, 1,100-point k-mesh for the density of states): 57 to 60 s each on 16 vCPUs (AMD EPYC).", "Of these, the runs added for the analysis of the shells (methods run: r²SCAN) used 15 vCPU-minutes.", "Of these, the runs added for the analysis of the band edges (methods run: r²SCAN) used 16 vCPU-minutes.", "A calculation may also rest on runs that weren't added for it."]}}